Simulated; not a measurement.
{"formula": "La6N5", "space_group": "C2/m", "property": "Bader charges", "method": {"name": "r²SCAN, with Bader's analysis of the density", "program": "our DFT code", "known_error": "In our tests on over 100 crystals, our DFT code's and VASP's mean charges of an element differed by 0.01 e in the median, and by about 0.3 e at most, in perchlorates, where our DFT code's match a calculation with all the electrons."}, "notes": ["A Bader charge is not an oxidation state: in a salt it's usually smaller, and in an alloy it also counts how the atoms share the space.", "Our own script averages the atoms' charges, and gives any maximum of the density on a bond between two like atoms of a non-metal or metalloid to those atoms.", "Electrons between the atoms, as in an electride, count as an atom's unless the density has a maximum there.", "The remaining notes are on the crystal's structure and ground state.", "r²SCAN can give a metal moments that are too large, or that the real one lacks, and can choose the wrong order."], "values": {"mean_charges_e": {"La": 1.56, "N": -1.83}, "mean_basin_volumes_Å3": {"La": 22.7, "N": 16.8}, "electrons_outside_the_atoms_per_formula_unit": 0.22}, "structure": {"cell": {"a": 6.51, "b": 11.267, "c": 6.49, "beta": 109.92}, "sites": [["La", "4i", 0.2329, 0, 0.7638], ["La", "8j", 0.2407, 0.1757, 0.2462], ["N", "2a", 0, 0, 0], ["N", "4g", 0, 0.3244, 0], ["N", "4h", 0, 0.1637, 0.5]], "relaxed_in": "r²SCAN", "starting_structure": "a calculated one from the Alexandria database"}, "ground_state": {"method": "r²SCAN", "program": "our DFT code", "energy_above_hull_meV_per_atom": 0, "magnetic_order": "ferromagnetic"}, "notes_on_the_results": {"notes": ["The density has maxima away from the nuclei, whose 0.22 electrons per formula unit belong to no atom."]}, "run_times": {"this_property": ["Our DFT code, r²SCAN single point with Bader charges (11 atoms, 448 k-points, spin-polarised): 39 s on 16 vCPUs (AMD EPYC)."]}}